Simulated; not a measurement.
{"formula": "Sr4Ga2O7", "space_group": "P2_1/c", "property": "vacancy", "of": {"defect": "Sr vacancy", "site": ["Sr", "4e", 0.0888, 0.2074, 0.994], "charge": 0}, "method": {"name": "r²SCAN supercell, relaxed in a fixed cell", "program": "dft", "known_error": "In 25 pure metals the vacancy's energy was 0.3 eV from the measured one on average and up to 1.1 eV off, and five vacancies other than O's in compounds with a gap were 0.2 to 1.1 eV too low; no alloy or metallic compound was checked, and of magnetic compounds only two oxides, whose O vacancies were 0.3 and 0.9 eV too high."}, "notes": ["It is in a supercell of 156 atoms that repeats every 12.4 Å.", "In the compound the chemical potential of Sr is at most its element's, and wherever it is lower, the vacancy costs less by as much.", "Only the neutral defect was calculated, though in a crystal with a gap a charged one may cost less.", "An element's sites are numbered in the order in which the structure lists them.", "The remaining notes are on the crystal's structure and ground state.", "The gap in r²SCAN is typically 20 to 30% too narrow, by our tests."], "caution": "Some of these results are doubtful; see the notes after them.", "structure": {"cell": {"a": 16.947, "b": 10.21, "c": 7.01, "beta": 97.86}, "sites": [["Sr", "4e", 0.0888, 0.2074, 0.994], ["Sr", "4e", 0.0922, 0.5671, 0.1493], ["Sr", "4e", 0.242, 0.7139, 0.4609], ["Sr", "4e", 0.2523, 0.0475, 0.2935], ["Sr", "4e", 0.407, 0.2333, 0.0445], ["Sr", "4e", 0.4161, 0.6057, 0.148], ["Ga", "4e", 0.0685, 0.57, 0.7072], ["Ga", "4e", 0.268, 0.0629, 0.7991], ["Ga", "4e", 0.4115, 0.5759, 0.6855], ["O", "2a", 0, 0, 0], ["O", "4e", 0.0098, 0.1391, 0.6588], ["O", "4e", 0.1104, 0.0817, 0.3291], ["O", "4e", 0.1415, 0.6987, 0.6935], ["O", "4e", 0.1851, 0.0335, 0.937], ["O", "4e", 0.2523, 0.5616, 0.1076], ["O", "4e", 0.2925, 0.2269, 0.731], ["O", "4e", 0.336, 0.6797, 0.7769], ["O", "4e", 0.3622, 0.5057, 0.4502], ["O", "4e", 0.4254, 0.062, 0.3567], ["O", "4e", 0.4962, 0.681, 0.6708]], "relaxed_in": "r²SCAN", "starting_structure": "a guess, made by putting other elements into another crystal's structure, and relaxing or resizing it with learned potentials"}, "values": {"formation_energy_with_its_atom_put_in_its_element_eV": 8.27, "element_as": "fcc Sr (space group Fm-3m, ferromagnetic in r²SCAN, unlike the real metal; the moments lower that metal by about 8 meV per Sr atom)", "change_of_net_moment_muB": 0.0}, "ground_state": {"method": "r²SCAN", "program": "dft", "energy_above_hull_meV_per_atom": 0, "magnetic_order": "none"}, "notes_on_the_results": {"notes": ["Those differ slightly, which adds to the error of any difference between the runs, and can by itself fail a check.", "Of the sites that DFT relaxed, the cheapest is Sr1. With no atom moved, it would take 10.44 eV in a run without spin, and perhaps far less with spin.", "Relaxing moves the nearest atoms: 6 O by between 0.47 Å inwards and 0.30 Å outwards. That counts only the distance from the site, and the whole move is up to 1.38 Å. The distances that shorten by 0.4 Å or more, to under 3.6 Å, are 2 O–Sr from 3.16 to 2.58 Å, 1 O–Sr from 3.16 to 2.73 Å, 1 Ga–O from 3.10 to 1.97 Å, 1 Ga–Sr from 3.89 to 3.37 Å, 1 O–Sr from 3.56 to 2.88 Å, 1 Ga–Sr from 3.99 to 3.56 Å and 7 more, which may include new bonds. One further Ga atom moves by 0.8 Å.", "The crystal's gap in r²SCAN is 3.82 eV, and the vacancy leaves 4.0 electrons in it, about 0.4 eV above the valence band.", "A learned potential (PET-OMat) gave DFT its first guesses, and found no other low minimum by pushing the atoms around this vacancy. 12 further starting structures for DFT, on three of the sites, had a new bond between two of the vacancy's anions. One of those gave the lowest form. Such a starting structure might lower another site too. Also relaxed: Sr2 from its first guess, 0.28 eV higher (its largest move is O's 0.52 Å and its shortest new contact is O–O at 2.50 Å); Sr6 from its first guess, 0.36 eV higher (its largest move is O's 0.71 Å and its shortest new contact is O–O at 2.42 Å); Sr1 from its first guess, 0.49 eV higher (its largest move is Sr's 0.94 Å and its shortest new contact is O–Sr at 2.58 Å); Sr5, 0.63 eV higher; Sr4, 0.70 eV higher; Sr2 from a starting structure with bonded anions, 0.86 eV higher; Sr1 from a starting structure with bonded anions, 0.92 eV higher; Sr6 from a starting structure with bonded anions, 0.98 eV higher; Sr3, 0.98 eV higher; Sr2 from a starting structure with bonded anions, 1.07 eV higher; Sr1 from a starting structure with bonded anions, 1.07 eV higher; Sr2 from a starting structure with bonded anions, 1.14 eV higher; and 5 more."]}, "run_times": {"this_property": ["Choice of a supercell: 2 s on 16 vCPUs (AMD EPYC).", "The learned potential PET-OMat, relaxations of a supercell with a vacancy (155 atoms, 6 defect positions): 13 min on 16 vCPUs (AMD EPYC).", "r²SCAN relaxation in a fixed cell, 43 runs (3 k-points): from 63 s (155 atoms, 5 steps) to 11 min (155 atoms, spin-polarised, 25 steps) on 16 vCPUs (AMD EPYC), summing to 2.4 h.", "r²SCAN single point, 87 runs: from 8 s (78 atoms, 6 k-points) to 3.1 min (155 atoms, 3 k-points, spin-polarised) on 16 vCPUs (AMD EPYC), summing to 2.4 h.", "r²SCAN single point, 10 runs (155 atoms, 3 k-points, spin-polarised): 5.2 to 9.2 min each on 16 vCPUs (AMD EPYC), summing to 72 min.", "Together these used 98 vCPU-hours.", "Its runs, timed or not, include those on the perfect crystal, but not any shared ones behind its element's energy."]}}